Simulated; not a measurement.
{"formula": "RbCuTeBr6", "space_group": "C2", "property": "spin–orbit splittings at the band edges", "method": {"name": "r²SCAN with spin–orbit coupling", "program": "dft", "known_error": "In our tests on 11 semiconductors with no atom heavier than tellurium, r²SCAN's split-off energies were typically 5% under the measured ones (in Carrier and Wei, arXiv:cond-mat/0403409), while its gaps are usually too narrow, and its spin splittings have had only one test against measurement (Sakano et al., arXiv:1205.3005)."}, "notes": ["The bands, and so the gap, were made self-consistent with spin–orbit coupling, with no atom moved.", "Coordinates of k are in the reciprocal axes of the conventional cell.", "The remaining notes are on the crystal's structure and ground state.", "r²SCAN binds monovalent Cu in halides too weakly against divalent Cu and the metal, by 0.3 to 0.5 eV for each Cu atom in our tests against measurement. So it makes the real CuCl, CuBr and CuI unstable, and halides with less Cu too stable.", "r²SCAN+rVV10 puts Cu's and Ag's filled d levels too high, so such a compound's gap is typically 1 to 2 eV too narrow, and can close.", "With spin–orbit coupling a gap in r²SCAN+rVV10 is usually too narrow, so it needn't be nearer the real one than the gap without."], "caution": "Some of these results are doubtful; see the notes after them.", "structure": {"cell": {"a": 6.74, "b": 13.039, "c": 7.103, "beta": 97.56}, "sites": [["Rb", "2a", 0, 0, 0], ["Cu", "2b", 0, 0.406, 0.5], ["Te", "2b", 0, 0.6961, 0.5], ["Br", "4c", 0.162, 0.533, 0.3121], ["Br", "4c", 0.2161, 0.2177, 0.1996], ["Br", "4c", 0.227, 0.8251, 0.3111]], "relaxed_in": "r²SCAN+rVV10", "starting_structure": "a calculated one from the Alexandria database"}, "values": {"r²SCAN_gap_without_the_coupling_eV": 1.36, "r²SCAN_gap_with_the_coupling_eV": 1.14, "valence_top_at": "near k = (0.06, 0, −0.22)", "conduction_bottom_at": "near k = (0.19, 0, −0.28)", "valence_spin_splitting_meV": 23, "valence_spin_splitting_coefficient_α_eV_Å": 0.11, "conduction_spin_splitting_meV": 300}, "ground_state": {"method": "r²SCAN+rVV10", "program": "dft", "energy_above_hull_meV_per_atom": 78, "magnetic_order": "none"}, "notes_on_the_results": {"notes": ["r²SCAN's gap with the coupling, 1.14 eV, is well under HSE06's with spin–orbit coupling, 2.04, which can make the spin splittings many times too large.", "Without the coupling, the valence edge at Γ has three levels within 237 meV. With it, the second pair of levels there lies 84 meV lower than the first, and the third 233 meV lower. The closest fit to one threefold level has a split-off energy of 43 meV. That doesn't count as a value, since the fit misses one of the levels by 8.9 meV.", "Without the coupling, the conduction edge isn't a threefold level that lies clear of the other bands, so it gets no split-off energy.", "Spins at the valence edge: the band's two branches lie 23 meV apart. The edge lies 0.198 Å⁻¹ from Γ, where time reversal makes them meet, and 11 meV higher than the band there. Near Γ they part by 2αk, with a linear coefficient α of 0.11 eV Å along [3 0 2], 0.09 along [2 0 −3], and next to nothing at right angles to both. The spins turn the opposite way to k as k goes round the point, in Dresselhaus's pattern. Their component along any one axis makes up at most 65% of their squared length, with each direction of k weighted by its splitting squared. But the spin–orbit field that splits the branches keeps less to one axis than the spins do, since they follow it more fully along some axes than along others. The field's share, which is the largest α² over the sum of α² along α's three principal axes, is 59%, and counts as the overall share. Rashba's pattern makes up 3% of the spins' squared length, with the same weights.", "Spins at the conduction edge: the band's two branches lie 303 meV apart, with their spins roughly along [2 0 3]. The edge is a valley away from the k-points at which time reversal makes them meet, so it has no linear coefficient. Of such points the band comes nearest to the edge at the zone-boundary point k = (0, 0, 0.5), 83 meV higher, near which its branches part by 2αk, with α of 0.66 eV Å roughly along [2 0 1], 0.31 along [1 0 −2], and 0.08 at right angles to both."]}, "run_times": {"this_property": ["r²SCAN single point, 2 runs (9 atoms): 15 s (36 k-points) and 36 s (135 k-points) on 4 vCPUs (Intel Xeon).", "r²SCAN single point with band energies, 2 runs (9 atoms, 36 k-points): 17 s (bands at 79 k-points) and 25 s (bands at 82 k-points) on 16 vCPUs (Intel Xeon).", "r²SCAN single point with band energies (9 atoms, 36 k-points, bands at 15 k-points): 25 s on 4 vCPUs (Intel Xeon).", "r²SCAN+SOC single point with band energies (9 atoms, 36 k-points, with a search for the band edges over many further k-points): 60 s on 16 vCPUs (Intel Xeon).", "Together these used 32 vCPU-minutes."]}}